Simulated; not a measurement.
{"series": "Capture at the levels of Cd_Si in silicon", "what_changes": "the charge", "about": "These values are gathered from the members' own records, and the series may have further members that aren't given here. A pair of members is compared in the methods that have both. The methods disagree on it if two put it in opposite orders, each by more than any stated margin, and it's otherwise too close to tell if one is within that margin. Signs are counted likewise. A percentage is null where the mean size is within the margin. Agreement between methods doesn't show that they're right.", "quantities": [{"quantity": "the level above the valence band, in eV", "methods_and_checks": ["DFT, in supercells of 120 to 224 sites, with the screened hybrid HSE06, r²SCAN with 1/ε∞ of exact exchange (DD-r²SCAN), the middle-range hybrid HISS and plain r²SCAN. Each has its own band edges and its own curves, along the line between the two charges' minima. A small v is a vacancy. HSE06's levels passed their lab check, missing 55 measured ones, mostly in Si, Ge and GaN, by 0.13 eV on average (10% of the gap), while HISS's and r²SCAN's failed it. HSE06's differences within a host missed by 0.14 eV, nearly their own mean size, its only three in oxides were about 0.4 eV too shallow, and no gate oxide or silicon nitride was checked."], "members": [{"member": "(+1/0)", "note": "Its own record has further notes. It's outside the gap in r²SCAN.", "HSE06": 0.18, "DD-r²SCAN": 0.18, "HISS": 0.32, "r²SCAN": 0.0}, {"member": "(0/-1)", "note": "Its own record has further notes.", "HSE06": 0.48, "HISS": 0.62, "r²SCAN": 0.34}, {"member": "(-1/-2)", "note": "Its own record has further notes.", "HSE06": 0.81, "DD-r²SCAN": 0.81, "r²SCAN": 0.63}]}, {"quantity": "the mean of the two charges' relaxation energies, in eV", "methods_and_checks": ["DFT, in supercells of 120 to 224 sites, with the screened hybrid HSE06, r²SCAN with 1/ε∞ of exact exchange (DD-r²SCAN), the middle-range hybrid HISS and plain r²SCAN. Each has its own band edges and its own curves, along the line between the two charges' minima. A small v is a vacancy. These missed their lab check: 20 in HSE06, mostly in GaN, were too large by 0.17 eV on average (53% of their mean), as an offset and not a factor, though changes within a host were good to 28%."], "members": [{"member": "(+1/0)", "note": "Its own record has further notes.", "HSE06": 0.12, "DD-r²SCAN": 0.12, "HISS": 0.16, "r²SCAN": 0.04}, {"member": "(0/-1)", "note": "Its own record has further notes.", "HSE06": 0.12, "DD-r²SCAN": 0.11, "HISS": 0.16, "r²SCAN": 0.06}, {"member": "(-1/-2)", "note": "Its own record has further notes.", "HSE06": 0.13, "DD-r²SCAN": 0.12, "HISS": 0.16, "r²SCAN": 0.07}], "agreement": {"margin": 0.03, "all methods": {"on_each_member's_sign": {"agree": 3, "disagree": 0}, "on_each_pair's_order": {"agree": 0, "disagree": 0, "too_close_to_tell": 3}}, "DD-r²SCAN against HSE06": {"on_each_member's_sign": {"agree": 3, "disagree": 0}, "on_each_pair's_order": {"agree": 0, "disagree": 0, "too_close_to_tell": 3}, "mean_difference": -0.00667, "mean_absolute_difference_as_percent_of_the_mean_size": 5.4, "mean_absolute_difference_in_changes_between_members_as_percent_of_their_mean_size": null}, "HISS against HSE06": {"on_each_member's_sign": {"agree": 3, "disagree": 0}, "on_each_pair's_order": {"agree": 0, "disagree": 0, "too_close_to_tell": 3}, "mean_difference": 0.0367, "mean_absolute_difference_as_percent_of_the_mean_size": 29.7, "mean_absolute_difference_in_changes_between_members_as_percent_of_their_mean_size": null}, "r²SCAN against HSE06": {"on_each_member's_sign": {"agree": 3, "disagree": 0}, "on_each_pair's_order": {"agree": 0, "disagree": 0, "too_close_to_tell": 3}, "mean_difference": -0.0667, "mean_absolute_difference_as_percent_of_the_mean_size": 54.1, "mean_absolute_difference_in_changes_between_members_as_percent_of_their_mean_size": null}}}, {"quantity": "the classical barrier to capturing an electron, in eV, where the level is in the gap and the curves give one under 2.5", "methods_and_checks": ["DFT, in supercells of 120 to 224 sites, with the screened hybrid HSE06, r²SCAN with 1/ε∞ of exact exchange (DD-r²SCAN), the middle-range hybrid HISS and plain r²SCAN. Each has its own band edges and its own curves, along the line between the two charges' minima. A small v is a vacancy. These missed their lab check: half of 16 in HSE06 were 0.12 to 2.3 eV where the measured activation energy is under 0.09, so a high one doesn't show that the real capture is slow."], "members": [{"member": "(+1/0)", "note": "Its own record has further notes. HSE06's, DD-r²SCAN's and HISS's rest on an extended curve."}, {"member": "(0/-1)", "note": "Its own record has further notes. HSE06's is 0.5 to 0.8, by where the extension begins. HISS's rests on an extended curve. In HSE06 the range of the electron's barrier includes an extension from a point at which two orbitals seem to mix, which tends to be too high."}, {"member": "(-1/-2)", "note": "Its own record has further notes.", "HSE06": 0.06, "DD-r²SCAN": 0.07, "HISS": 0.08, "r²SCAN": 0.01}]}, {"quantity": "the classical barrier to capturing a hole, in eV, where the level is in the gap and the curves give one under 2.5", "methods_and_checks": ["DFT, in supercells of 120 to 224 sites, with the screened hybrid HSE06, r²SCAN with 1/ε∞ of exact exchange (DD-r²SCAN), the middle-range hybrid HISS and plain r²SCAN. Each has its own band edges and its own curves, along the line between the two charges' minima. A small v is a vacancy. These missed their lab check: half of 16 in HSE06 were 0.12 to 2.3 eV where the measured activation energy is under 0.09, so a high one doesn't show that the real capture is slow."], "members": [{"member": "(+1/0)", "note": "Its own record has further notes. HSE06's, DD-r²SCAN's and HISS's rest on an extended curve.", "HSE06": 0.01, "DD-r²SCAN": 0.01, "HISS": 0.04}, {"member": "(0/-1)", "note": "Its own record has further notes. HSE06's, DD-r²SCAN's, HISS's and r²SCAN's rest on an extended curve."}, {"member": "(-1/-2)", "note": "Its own record has further notes. HSE06's is 1.2 to over 2.5, by where the extension begins. DD-r²SCAN's, HISS's and r²SCAN's rest on an extended curve. In HSE06 the range of the hole's barrier includes an extension from a point at which two orbitals seem to mix, which tends to be too high."}]}]}